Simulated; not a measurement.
{"formula": "Be2Si2As3P", "space_group": "C2", "property": "point defect", "of": {"defect": "Mn on Be's site"}, "method": {"name": "HSE06 supercell at one k-point, with the atoms held where r²SCAN left them after a search in PBEsol, and corrected for its size", "program": "VASP 6.6.1, with our DFT code for the band gap and the permittivities, and pydefect 0.10.1 for the correction", "known_error": "Twelve levels of V to Ni in five semiconductors, none an oxide or halide, lay 0.2 eV too near the valence band on average and up to 0.75."}, "notes": ["Charges from +3 to −3 were calculated, in a supercell of 48 atoms whose images lie 9.9 Å apart. There, at one mean-value k-point, away from Γ, VASP relaxed 38 defect structures with PBEsol, and then, with r²SCAN, the best at each charge that the defect held. A relaxation stops, often at its first step in the second functional, once it is predicted to gain under 4 meV more in the first or 8 meV in the second, and that gain is counted. One that runs out of steps may have up to 50 meV left. The size correction (after Kumagai and Oba) uses a static permittivity of 10.3 to 10.7 by axis.", "Where Mn has a partly filled d or f shell, its levels are less sure, since its structures and spins come from semilocal functionals, and a hybrid too can misplace such a shell.", "Only the nearest neighbours are listed, so longer bonds may be left out.", "The remaining notes are on the crystal's structure and ground state.", "The gap in r²SCAN is typically 20 to 30% too narrow, by our tests."], "caution": "Some of these results are doubtful; see the notes after them.", "values": {"host_band_gap_eV": 1.6, "stable_charges": null, "transition_levels": [{"charges": "+1/0", "above_valence_band_eV": null, "below_conduction_band_eV": null}]}, "structure": {"cell": {"a": 11.766, "b": 5.283, "c": 5.275, "beta": 116.52}, "sites": [["Be", "4c", 0.1219, 0, 0.8638], ["Si", "4c", 0.1232, 0.5138, 0.379], ["As", "2a", 0, 0.2419, 0], ["As", "4c", 0.25, 0.2577, 0.7682], ["P", "2b", 0, 0.7697, 0.5]], "relaxed_in": "r²SCAN", "starting_structure": "a calculated one from the Open Quantum Materials Database"}, "ground_state": {"method": "r²SCAN", "program": "our DFT code", "energy_above_hull_meV_per_atom": 4, "magnetic_order": "none"}, "notes_on_the_results": {"notes": ["VASP then ran HSE06 on three of the defect's structures and on the perfect cell, with the atoms held. Those are the states that were stable in r²SCAN or might become so, with any other spin that lay lowest in PBEsol but that neither of the two could hold, and the hybrid hasn't tested any other charge. The valence-band top is the perfect cell's highest level, moved by r²SCAN's step from its k-point to the true top, and the gap of 1.6 eV is HSE06's by our DFT code.", "A carrier is widely spread in the hybrid. In so small a cell its exchange with itself and the size correction then make its level too deep, so that isn't settled.", "As the Fermi level rises through the gap, the defect's charge seems to go from +1 to 0. (+1/0) isn't settled, and came out 0.06 eV above the valence-band top and 1.54 eV below the conduction-band bottom. No negative state was found to be stable in the gap.", "Counting from the valence-band top, the study from r²SCAN's energies, in the same gap, has no level in the gap.", "At a charge of +1, with four unpaired electrons and 89% of the atoms' spin on one Mn, it has 1 P at 2.34 Å and 3 As at 2.43 Å, where Be had 1 P at 2.18 Å and 3 As at 2.25 Å. At a charge of 0, with five unpaired electrons and 96% of the atoms' spin on one Mn, it has 1 P at 2.36 Å and 3 As at 2.45 Å, where Be had 1 P at 2.18 Å and 3 As at 2.25 Å.", "At a charge of +1 a carrier has a wide orbital, which in so small a cell gains up to 0.15 eV too much by exchange with itself, so it may be bound that much less."]}, "run_times": {"this_property": ["Our DFT code, r²SCAN single point (8 atoms, 60 k-points): 9 s on 4 vCPUs (AMD EPYC).", "Our DFT code, HSE06 single point with band energies, 2 runs (8 atoms, 5×5×5 k-mesh, bands at 1 k-point): 63 to 67 s each on 16 vCPUs (AMD EPYC).", "Our DFT code, r²SCAN single point with band energies (8 atoms, 128 k-points, bands at 4 k-points): 13 s on 4 vCPUs (AMD EPYC).", "Our DFT code, r²SCAN DFPT Γ-point phonons, permittivity and Born charges with their ground state (8 atoms, 147 k-points, 9×9×9 k-mesh for the density and further k-points of its own for the field's response): 96 s on 16 vCPUs (AMD EPYC).", "pydefect, finite-size charge corrections, 45 runs: 2 to 4 s each on 4 vCPUs, summing to 1.7 min.", "Its runs, timed or not, include those on the perfect crystal, and the semilocal search for the defect's structures."]}}